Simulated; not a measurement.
{"formula": "Mn4AuS8", "space_group": "F-43m", "property": "Mössbauer parameters", "of": {"nucleus": "197Au"}, "method": {"name": "r²SCAN", "program": "dft", "known_error": "In our tests on ten salts, and no alloy, its splittings missed the measured ones by 0.4 mm/s on average, and by as much where they were small."}, "notes": ["The parameters are for atoms at rest. They are calculated with harder PAW data than usual. Velocities are for the γ ray of 77.3 keV.", "The hyperfine field rests on the calculated magnetic order, leaves out its orbital and dipolar parts, which can be as large, and isn't given as a value. It has hardly been tested at this nucleus, and may be several times off.", "The values leave out spin–orbit coupling.", "The remaining notes are on the crystal's structure and ground state.", "Without a U, r²SCAN can turn an insulating sulfide or selenide with moments into a metal, as r²SCAN did GaV₄S₈ in our tests, though most such metals had no gap in HSE06 either.", "r²SCAN can give a metal moments that are too large, or that the real one lacks, and can choose the wrong order."], "values": {"sites": {"Au": {"isomer_shift_mm_per_s": null, "quadrupole_splitting_mm_per_s": 0, "contact_hyperfine_field_T": null}}}, "structure": {"cell": {"a": 9.948}, "sites": [["Au", "4a", 0, 0, 0], ["Mn", "16e", 0.3794, 0.3794, 0.3794], ["S", "16e", 0.1387, 0.1387, 0.1387], ["S", "16e", 0.6169, 0.6169, 0.6169]], "relaxed_in": "r²SCAN", "starting_structure": "a guess, made by putting other elements into a known structure and scaling its cell"}, "ground_state": {"method": "r²SCAN", "program": "dft", "energy_above_hull_meV_per_atom": 43, "magnetic_order": "ferromagnetic"}, "notes_on_the_results": {"notes": ["At Au the isomer shift comes out as −0.71 mm/s.", "At Au the calculation gives a contact hyperfine field of +83.1 T, counted as positive along the crystal's net spin moment.", "By Löwdin's projections, Au's d orbitals hold 9.61 electrons. These counts move charge from anions to cations, so they compare only between sites with like neighbours, and to about 0.03 electron.", "The isomer shift is against a source in Pt, from the density at the nucleus by a straight line that is fitted to the measured shifts of 12 sites. It misses those by nearly a fifth of their range, so the shift isn't given as a value."]}, "run_times": {"this_property": ["r²SCAN single point with electric field gradients (13 atoms, 9×9×9 k-mesh, spin-polarised, 800 eV cutoff): 31 s on 16 vCPUs (AMD EPYC).", "r²SCAN single point with electric field gradients (13 atoms, 7×7×7 k-mesh, spin-polarised, 800 eV cutoff): 1.9 min on 4 vCPUs (AMD EPYC).", "r²SCAN single point (13 atoms, 8×8×8 k-mesh, spin-polarised): 29 s on 16 vCPUs (AMD EPYC).", "Together these used 24 vCPU-minutes."]}}